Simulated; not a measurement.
{"fragment": "cyclo[CCCH2CH2CH(O)CCHCH]", "formula": "C8H7O", "face": "Ir(100)", "about": "Part of a network of reactions for the thermal atomic layer deposition of Ir on itself. The slab was cut from the crystal at rev-vdW-DF2's lattice (a = 3.859 Å), and is 7.7 Å thick, with its lowest 60% of atoms held. In rev-vdW-DF2 its surface energy is 22% above that of the lowest face that was tried, (111). In rev-vdW-DF2's tests of this slab with Cl, CO and an adatom, a finer k-mesh than the energies' moved an energy of adsorption by up to 0.009 eV (0.5%), a wider cell (where the site was the same) by 0.02 eV (0.9%), and more held layers by 0.06 eV (3.3%), where the percentages are of those energies' mean size. This face is as it was cut. A real clean Ir(100) takes on a denser, nearly hexagonal top layer, which many adsorbates undo, and which wasn't calculated.", "method": "Plane-wave PAW DFT. rev-vdW-DF2 made the structures and vibrations, from starts that learned potentials proposed, and r²SCAN+rVV10, optB88-vdW and RPBE are single points on those structures. optB88-vdW is close kin to rev-vdW-DF2, so their agreement shows little, and RPBE has no dispersion, so it binds large fragments too weakly. A star marks what is adsorbed. Each fragment is alone in its cell on a clean face, where a film that grows is crowded and rough. Energies are electronic, with no zero-point energy unless they say so. The slab is Ir80, with its lowest 48 atoms held, in a cell of 1.19 nm² by 25 Å, with a dipole correction. Its k-mesh is 2×2 shifted for structures and 3×3 shifted for energies, which are extrapolated from a Gaussian smearing of 0.2 eV. Each energy had a search for lower electronic states. rev-vdW-DF2's also tested for a magnet, and the other methods have spin only where it found one. Free molecules and solids were relaxed in rev-vdW-DF2 too, in cells and meshes of their own, and each method has one cutoff for them and the slab. Atoms count as bonded within 1.22 times the sum of their covalent radii plus 0.1 Å, and hollows of different stacking aren't told apart. Wavenumbers are with the slab held still, so by the reduced mass the stretch of a bond to one of its atoms is too low, by up to about half where that atom is much the lighter.", "search": "The learned potential PET-MAD relaxed 112 starts, which were made by docking it at random sites. It then tried 96 changes to the lowest. Another learned potential relaxed 144 more starts. DFT relaxed 5 of the proposed structures.", "known_errors": ["Against 9 binding energies of H, O and small molecules on Ru, Rh and Ir, derived from measurements, the mean absolute error was 0.33 eV (29% of the mean size) in rev-vdW-DF2, 0.49 (43%) in r²SCAN+rVV10, 0.33 (29%) in optB88-vdW and 0.29 (25%) in RPBE. In rev-vdW-DF2, all of them were too strong. RPBE's error is mostly that of NH₃ and two alkanes, which it binds too weakly or not at all. In rev-vdW-DF2, 7 differences between them of over 0.2 eV (0.61 on average) were 25% off, and 100% had the right sign. So rev-vdW-DF2 missed our pass mark (0.2 eV and 25%, with differences under 50% off and 85% right in sign). Trends between faces are barely tested. No measured case had a halogen, a precursor or a large ligand, or was on Mo or a compound.", "A random 75 early fragments were searched again, about three times as hard and from another seed. In rev-vdW-DF2 that found a state over 0.1 eV lower (3% of a mean formation energy) in 6 of them, by at most 0.8 eV. The larger ones among them had had about 50 to 65 starts on PET-MAD, where later ones have 112."], "first_starts_that_became_something_else_on_PET-MAD": {"cyclo[C(O)CCHCHCCCH2CH2]* + H*": 19, "cyclo[CCCH(O)CH2CH2CCCH]* + H*": 4, "[C]1[C][CH2][CH2][CH]2[O][C]2[CH][CH]1*": 3, "[O][C]1[CH2][CH2][C]2[C][CH][CH][C]12* + H*": 2, "others": 9}, "formation_energy_eV": {"reaction": "H2O(g) + 8 CH4(g) → cyclo[CCCH2CH2CH(O)CCHCH]* + 13.5 H2(g)", "rev-vdW-DF2": 6.96, "r²SCAN+rVV10": 7.67, "optB88-vdW": 7.12, "RPBE": 10.35, "range": "3.39 eV, 42% of their mean size (0.71 eV without RPBE)", "signs": "agree"}, "in_rev-vdW-DF2": {"bonded": "O to 2 Ir; C to 2 Ir (×3); C to 1 Ir (×2)", "bonds_to_the_slab_Å": {"O1–Ir(s)": [2.13, 2.18], "C4–Ir(s)": [1.98, 2.12], "C5–Ir(s)": [2.4], "C7–Ir(s)": [2.19], "C9–Ir(s)": [2.02, 2.2], "C10–Ir(s)": [2.07, 2.15]}, "own_bonds_Å": {"O1–C2": 1.46, "C2–C4": 1.51, "C4–C5": 1.5, "C5–C7": 1.47, "C7–C9": 1.45, "C9–C10": 1.42, "C10–C11": 1.52, "C2–C14": 1.55, "C11–C14": 1.56}, "bader_charge_e": -0.93, "bader_charges_e": {"O1": -0.92, "C2": 0.47, "C4": -0.24, "C5": -0.08, "C7": -0.05, "C9": -0.27, "C10": -0.17, "C11": 0.05, "C14": 0.03}, "work_function_eV": {"clean": 5.81, "with_it": 4.63}, "d_band_centre_of_the_bonded_atoms_when_clean_eV": -2.02, "largest_move_of_a_slab_atom_Å": 0.17, "wavenumbers_cm-1": "144 181 189 229 256 300 337 339 354 425 445 450 478 499 547 665 697 713 767 782 836 844 853 876 945 982 993 1013 1064 1081 1149 1188 1223 1242 1252 1262 1304 1319 1388 1407 1413 2873 2912 2930 2949 2979 3008 3062", "poses_and_their_eV_above_it_on_the_structures_mesh": [["O to 2 Ir; C to 2 Ir (×3); C to 1 Ir (×2)", 0.0], ["O to 2 Ir; C to 2 Ir (×3); C to 1 Ir (×2)", 0.1], ["O to 2 Ir; C to 2 Ir (×3); C to 1 Ir (×2)", 0.14], ["O to 2 Ir; C to 2 Ir (×3); C to 1 Ir", 0.24]], "structure_Å": "O1 0.00 0.00 1.67; C2 -0.06 -1.24 2.43; H3 -0.94 -1.12 3.09; C4 -0.27 -2.43 1.52; C5 -0.50 -3.84 1.97; H6 -1.26 -4.01 2.75; C7 0.78 -4.56 2.12; H8 0.89 -5.35 2.87; C9 1.92 -3.89 1.54; C10 2.71 -2.71 1.65; C11 2.58 -1.74 2.81; H12 3.03 -0.79 2.49; H13 3.20 -2.11 3.65; C14 1.16 -1.47 3.37; H15 0.85 -2.31 4.02; H16 1.23 -0.59 4.03; Ir(s) 1.37 0.30 0.07; Ir(s) -1.46 0.34 0.08; Ir(s) 1.28 -2.38 0.08; Ir(s) -1.47 -2.38 -0.06; Ir(s) -1.36 -5.08 0.11; Ir(s) 1.39 -5.22 0.12; Ir(s) 4.05 -2.42 0.09"}, "run_times": ["a search for a fragment's poses with the learned potential PET-MAD (96 atoms): 736 s on 16 vCPUs (AMD EPYC).", "relaxations with a learned potential, and not DFT (96 atoms): 35 s on one shared H100.", "rev-vdW-DF2 relaxation of a slab, 6 runs (80 to 96 atoms): 58 to 235 s each on 16 vCPUs (AMD EPYC, Intel Xeon).", "rev-vdW-DF2 single point on a slab, with a search for lower electronic states, 3 runs (80 to 96 atoms): 29 to 641 s each on 16 vCPUs (AMD EPYC).", "r²SCAN+rVV10 single point on a slab, with a search for lower electronic states, 2 runs (80 to 96 atoms): 193 to 283 s each on 16 vCPUs (AMD EPYC).", "optB88-vdW single point on a slab, with a search for lower electronic states, 2 runs (80 to 96 atoms): 49 to 153 s each on 16 vCPUs (AMD EPYC, Intel Xeon).", "RPBE single point on a slab, with a search for lower electronic states, 2 runs (80 to 96 atoms): 56 to 110 s each on 16 vCPUs (AMD EPYC, Intel Xeon).", "rev-vdW-DF2 force constants of an adsorbate by finite differences in the DFT code, 3 runs (96 atoms): 577 to 1,043 s each on 16 vCPUs (AMD EPYC, Intel Xeon)."]}